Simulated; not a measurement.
{"material": "amorphous SiO₂/largely crystalline HfO₂ with an oxide layer of 75% Nb and 25% Ta", "family": "dipole layers between amorphous silica and largely crystalline hafnia", "design": {"dopant": "Ta", "codopant": "Nb", "share": 75}, "added_cations_1e14_per_cm2": {"Nb": 5.44, "Ta": 1.81}, "method": "Learned potentials made this structure. NEP89 quenched the two films, and PET-MAD relaxed them, and then, with every mass set to 25 u, melted the middle of the stack at 5000 K, held it at 3200 K for 4.5 ps, cooled it to 1400 K in 9 ps and then to 100 K, and relaxed it. r²SCAN at 500 eV (PAW, Γ point, dipole correction) then relaxed it for up to 12 steps, towards 0.12 eV/Å. Atoms tagged 0 stayed where the potentials put them, and those tagged 2 moved as one body. The undoped stacks' and crystalline oxides' values were calculated beforehand in the DFT code, with the same PAW files. A threshold shift is the vacuum step of a blank, which is the same stack with a layer of HfO₂, less this stack's.", "check_against_measurements": "This method missed its check: for six elements, differences between mean shifts were 0.32 V off, where 0.25 was allowed and predicting no change gives 0.44. That supports a large change's direction, and not its size. The other quantities are unchecked. No measured shift was compared for Nb.", "limits": "There is no silicon channel, gate metal or fixed charge, and the layer was put at the interface by hand. The potentials have no explicit long-range electrostatics. PET-MAD's energies favour large dipoles more than r²SCAN's do, so it probably exaggerates differences between layers. The slab's free faces can set its gap. The melt's height is fixed by an assumed volume for each oxide, which the added thickness mostly repeats.", "note": "This is one small glass. Its step scatters from glass to glass by 0.6 to 1.2 V, depending on the layer, so only the mean of many is a prediction. A state's shares are as the DFT code divides it among the atoms, and another division would give other shares.", "zero_of_the_shifts": "The blank only adds HfO₂ to HfO₂, which should shift nothing, yet its vacuum step lies 0.26 ± 0.05 V from that of the stack with no layer, for an unknown cause. So the zero of these shifts is unsure by about that much, and those from the blank were mostly more negative than the measured ones.", "threshold_shift_of_all_cells_V": {"mean": -0.292, "standard_error": 0.065, "cells": 128, "mean_from_the_stack_with_no_layer": -0.027}, "r2SCAN": {"vacuum_step_hafnia_less_silica_eV": -1.253, "slab_gap_eV": 3.213, "highest_filled_state_shares": {"O": 0.95, "Si": 0.0, "Hf": 0.05, "Nb": 0.0, "Ta": 0.0}, "lowest_empty_state_shares": {"O": 0.32, "Si": 0.01, "Hf": 0.02, "Nb": 0.63, "Ta": 0.02}, "threshold_shift_V": -0.085, "largest_force_left_eV_per_angstrom": 0.127, "dopants": {"Nb": {"effective_coordination_number": 4.48, "oxygen_bond_angstrom": 1.905, "share_of_its_oxygens_on_Si": 0.24, "share_of_its_oxygens_on_Hf": 0.56}, "Ta": {"effective_coordination_number": 5.08, "oxygen_bond_angstrom": 1.937, "share_of_its_oxygens_on_Si": 0.36, "share_of_its_oxygens_on_Hf": 0.55}}, "Si_O_Si_bridges": 43, "oxygens_on_one_Si": 10, "O_O_bonds": 0}, "structure_from_the_learned_potentials": {"cell_angstrom": [10.5, 10.5, 30.0], "elements": "O Si O O O O Si O O O Si O O O Si O O Si O Si O Si O O O Si O Si Si O Si Si O O O O Si O O O O O Si O O O O O Si Si Si Si O O O O O O O O Si O O Si Si Si O O Si O Si O Hf O O O Hf Hf Hf O O O Hf Hf O O O Hf Hf O O Hf O O O O Hf O O Hf Hf Hf O O O O O O Hf O Hf O O O O O Hf O Hf Hf O Hf O Hf O O O O O O Hf O Hf O O O O O Hf Hf O O O O O Nb O Nb O Nb O O O Nb O O O O O Ta O O Nb O O O Ta O O O Nb O", "tags": "1010111101100101101110101000101111011100001000010010101001000001011011002222222111221221121211111221122211222111212121212121212122112212121112111111111111111111111111111111", "positions_angstrom": [[6.679, 1.814, 13.385], [9.276, 6.598, 8.822], [1.216, 9.66, 9.882], [2.996, 5.014, 5.105], [8.03, 2.129, 11.178], [8.225, 8.331, 11.827], [9.708, 4.678, 13.304], [9.178, 10.477, 10.012], [1.563, 6.036, 6.836], [8.914, 6.244, 10.334], [0.153, 0.088, 10.656], [9.256, 2.443, 7.39], [2.486, 1.594, 8.829], [2.005, 10.372, 14.104], [8.118, 1.306, 7.278], [6.481, 9.613, 13.239], [2.179, 5.167, 12.755], [5.619, 5.34, 8.376], [3.194, 10.346, 11.585], [2.76, 9.37, 10.331], [9.416, 6.235, 12.964], [3.418, 9.474, 7.359], [4.425, 0.635, 13.79], [8.483, 7.932, 8.304], [6.371, 0.418, 15.563], [4.455, 5.193, 5.808], [5.246, 6.572, 5.446], [1.819, 4.564, 6.172], [6.004, 0.482, 13.973], [4.248, 5.209, 7.466], [3.335, 10.102, 13.209], [1.493, 2.593, 9.618], [2.772, 3.752, 15.933], [0.034, 3.99, 12.097], [0.328, 7.123, 8.768], [5.752, 7.984, 11.08], [6.777, 9.074, 11.736], [2.285, 3.574, 10.637], [0.644, 3.569, 8.677], [4.739, 2.2, 7.522], [10.146, 8.079, 6.394], [4.772, 8.794, 6.783], [8.437, 6.732, 11.792], [6.522, 4.073, 7.857], [7.016, 1.912, 6.245], [3.622, 9.763, 8.962], [6.17, 6.789, 7.904], [6.717, 10.362, 10.783], [5.922, 2.996, 6.766], [5.887, 7.631, 6.53], [7.824, 0.863, 10.17], [8.675, 8.676, 6.878], [0.258, 10.296, 12.222], [8.685, 10.321, 6.927], [0.516, 1.665, 10.484], [0.257, 4.085, 6.069], [2.465, 3.141, 6.694], [8.329, 3.835, 13.346], [2.119, 8.528, 7.212], [7.323, 1.287, 8.693], [10.026, 3.853, 7.523], [3.101, 0.407, 6.626], [5.366, 3.873, 5.506], [5.686, 6.356, 11.264], [0.922, 7.451, 7.275], [8.094, 2.314, 12.806], [7.037, 5.968, 12.045], [9.201, 5.213, 7.923], [1.661, 3.838, 12.097], [5.515, 5.431, 9.952], [3.167, 1.871, 7.374], [7.318, 8.254, 6.04], [9.543, 2.414, 23.365], [8.188, 9.418, 24.826], [2.937, 5.914, 24.836], [8.188, 5.914, 24.827], [9.556, 5.913, 23.359], [6.886, 4.162, 24.465], [9.555, 9.415, 23.357], [6.864, 0.26, 18.896], [9.176, 2.458, 21.251], [9.115, 7.818, 19.084], [1.641, 7.664, 24.466], [6.893, 7.665, 24.457], [8.483, 2.285, 16.823], [8.129, 0.678, 22.875], [5.738, 2.416, 24.894], [2.845, 0.601, 20.855], [7.851, 7.674, 20.758], [2.879, 4.156, 22.885], [4.339, 6.218, 17.591], [1.633, 0.666, 24.473], [3.948, 5.634, 21.19], [9.28, 9.353, 21.19], [9.212, 5.885, 20.972], [8.43, 5.802, 17.598], [0.187, 9.258, 19.51], [0.485, 2.414, 24.895], [5.408, 4.162, 23.081], [5.05, 6.045, 19.58], [0.008, 2.535, 19.59], [4.303, 5.914, 23.363], [0.16, 4.162, 23.082], [5.748, 5.919, 24.885], [6.793, 9.409, 20.959], [0.957, 4.574, 19.934], [2.892, 7.666, 22.881], [5.407, 0.668, 23.081], [4.291, 2.416, 23.372], [1.575, 2.237, 20.779], [5.262, 9.406, 19.508], [1.048, 2.595, 17.922], [5.749, 9.413, 24.887], [9.627, 0.664, 19.354], [5.418, 7.666, 23.069], [1.414, 9.8, 20.868], [6.886, 0.667, 24.464], [3.965, 3.983, 19.192], [4.303, 9.416, 23.365], [10.251, 5.89, 18.952], [2.929, 2.417, 24.854], [7.955, 7.74, 17.225], [8.13, 4.155, 22.877], [7.826, 4.25, 20.786], [0.496, 5.918, 24.89], [1.688, 9.722, 18.194], [2.937, 9.417, 24.837], [6.433, 4.407, 19.119], [0.159, 0.669, 23.082], [2.878, 0.678, 22.886], [2.692, 4.062, 20.816], [2.066, 7.457, 16.425], [1.635, 4.161, 24.472], [8.18, 2.416, 24.845], [4.334, 9.225, 17.604], [0.17, 7.665, 23.072], [6.647, 6.006, 20.989], [8.143, 7.666, 22.872], [8.045, 0.569, 20.725], [7.503, 3.987, 17.412], [9.011, 3.902, 19.101], [0.495, 9.412, 24.888], [4.237, 0.876, 19.249], [6.301, 4.61, 15.963], [1.309, 7.271, 13.893], [0.632, 6.662, 15.497], [6.714, 2.346, 20.601], [2.813, 8.248, 17.981], [1.112, 7.378, 19.096], [7.402, 0.782, 17.07], [0.575, 5.296, 17.123], [0.042, 4.758, 14.732], [9.64, 7.574, 15.973], [5.136, 6.096, 15.913], [2.746, 7.871, 11.069], [9.283, 1.447, 13.44], [4.086, 2.468, 21.237], [8.394, 9.723, 17.02], [3.763, 8.574, 13.451], [0.694, 1.141, 13.594], [4.246, 9.707, 21.229], [1.855, 2.439, 12.935], [1.111, 3.478, 16.274], [6.069, 2.364, 17.69], [3.893, 7.766, 19.584], [6.505, 7.694, 18.98], [5.2, 2.521, 19.394], [4.457, 5.971, 12.167], [0.541, 1.91, 15.317], [6.435, 7.459, 15.98], [2.976, 6.951, 12.791], [3.912, 6.281, 14.62]]}, "structure_after_r2SCAN": {"cell_angstrom": [10.5, 10.5, 30.0], "elements": "O Si O O O O Si O O O Si O O O Si O O Si O Si O Si O O O Si O Si Si O Si Si O O O O Si O O O O O Si O O O O O Si Si Si Si O O O O O O O O Si O O Si Si Si O O Si O Si O Hf O O O Hf Hf Hf O O O Hf Hf O O O Hf Hf O O Hf O O O O Hf O O Hf Hf Hf O O O O O O Hf O Hf O O O O O Hf O Hf Hf O Hf O Hf O O O O O O Hf O Hf O O O O O Hf Hf O O O O O Nb O Nb O Nb O O O Nb O O O O O Ta O O Nb O O O Ta O O O Nb O", "tags": "1010111101100101101110101000101111011100001000010010101001000001011011002222222111221221121211111221122211222111212121212121212122112212121112111111111111111111111111111111", "positions_angstrom": [[6.606, 1.756, 13.444], [9.276, 6.598, 8.822], [1.184, 9.667, 9.832], [2.996, 5.014, 5.105], [7.985, 2.057, 11.232], [8.128, 8.276, 11.86], [9.631, 4.611, 13.337], [9.138, 10.446, 9.998], [1.563, 6.036, 6.836], [8.876, 6.235, 10.321], [0.12, 0.09, 10.613], [9.256, 2.443, 7.39], [2.486, 1.594, 8.829], [1.888, 10.39, 14.119], [8.118, 1.306, 7.278], [6.354, 9.58, 13.234], [2.022, 5.18, 12.726], [5.619, 5.34, 8.376], [3.109, 10.339, 11.572], [2.715, 9.361, 10.311], [9.334, 6.145, 12.924], [3.418, 9.474, 7.359], [4.302, 0.645, 13.75], [8.483, 7.932, 8.304], [6.13, 0.32, 15.585], [4.455, 5.193, 5.808], [5.246, 6.572, 5.446], [1.819, 4.564, 6.172], [5.868, 0.438, 13.982], [4.248, 5.209, 7.466], [3.211, 10.106, 13.197], [1.483, 2.587, 9.607], [2.725, 4.012, 16.093], [-0.031, 3.824, 12.193], [0.328, 7.123, 8.768], [5.656, 7.96, 11.091], [6.691, 9.039, 11.741], [2.233, 3.584, 10.636], [0.644, 3.569, 8.677], [4.739, 2.2, 7.522], [10.146, 8.079, 6.394], [4.772, 8.794, 6.783], [8.346, 6.679, 11.773], [6.522, 4.073, 7.857], [7.016, 1.912, 6.245], [3.622, 9.763, 8.962], [6.17, 6.789, 7.904], [6.675, 10.313, 10.765], [5.922, 2.996, 6.766], [5.887, 7.631, 6.53], [7.783, 0.825, 10.177], [8.675, 8.676, 6.878], [0.234, 10.33, 12.179], [8.685, 10.321, 6.927], [0.47, 1.666, 10.43], [0.257, 4.085, 6.069], [2.465, 3.141, 6.694], [8.258, 3.759, 13.401], [2.119, 8.528, 7.212], [7.323, 1.287, 8.693], [10.026, 3.853, 7.523], [3.101, 0.407, 6.626], [5.366, 3.873, 5.506], [5.569, 6.335, 11.282], [0.922, 7.451, 7.275], [8.027, 2.231, 12.863], [6.946, 5.911, 12.003], [9.201, 5.213, 7.923], [1.612, 3.792, 12.103], [5.396, 5.439, 9.946], [3.167, 1.871, 7.374], [7.318, 8.254, 6.04], [9.187, 2.232, 23.412], [7.832, 9.236, 24.873], [2.581, 5.732, 24.882], [7.832, 5.732, 24.874], [9.2, 5.731, 23.405], [6.53, 3.98, 24.512], [9.199, 9.233, 23.404], [6.659, 0.075, 19.002], [8.884, 2.28, 21.264], [8.828, 7.627, 19.131], [1.285, 7.482, 24.512], [6.537, 7.483, 24.504], [8.221, 2.099, 16.898], [7.773, 0.496, 22.922], [5.382, 2.234, 24.94], [2.418, 0.283, 20.838], [7.527, 7.479, 20.802], [2.523, 3.975, 22.931], [3.816, 6.161, 17.72], [1.277, 0.484, 24.52], [3.597, 5.45, 21.236], [8.93, 9.158, 21.242], [8.886, 5.716, 21.014], [8.17, 5.608, 17.591], [-0.06, 9.04, 19.764], [0.129, 2.232, 24.942], [5.052, 3.98, 23.128], [4.719, 5.852, 19.665], [-0.294, 2.367, 19.556], [3.947, 5.733, 23.41], [-0.196, 3.98, 23.129], [5.392, 5.738, 24.932], [6.482, 9.226, 21.064], [0.632, 4.409, 19.989], [2.536, 7.484, 22.928], [5.051, 0.486, 23.128], [3.935, 2.234, 23.419], [1.284, 2.012, 20.701], [5.019, 9.283, 19.625], [0.775, 2.613, 17.894], [5.393, 9.231, 24.934], [9.43, 0.451, 19.424], [5.062, 7.484, 23.116], [0.997, 9.51, 21.282], [6.53, 0.485, 24.511], [3.654, 3.822, 19.247], [3.947, 9.234, 23.412], [9.963, 5.751, 18.986], [2.573, 2.235, 24.9], [7.595, 7.528, 17.28], [7.774, 3.973, 22.923], [7.522, 4.077, 20.834], [0.14, 5.736, 24.936], [1.718, 9.712, 18.868], [2.581, 9.235, 24.884], [6.125, 4.249, 19.172], [-0.197, 0.487, 23.129], [2.522, 0.496, 22.933], [2.363, 3.854, 20.868], [1.642, 7.673, 16.565], [1.279, 3.98, 24.518], [7.824, 2.234, 24.891], [4.094, 9.071, 17.688], [-0.186, 7.483, 23.119], [6.312, 5.823, 21.056], [7.787, 7.485, 22.918], [7.777, 0.398, 20.774], [7.184, 3.801, 17.47], [8.694, 3.737, 19.138], [0.139, 9.23, 24.935], [4.007, 0.69, 19.313], [5.86, 4.381, 16.122], [1.131, 7.294, 13.92], [0.378, 6.728, 15.514], [6.406, 2.187, 20.69], [2.61, 8.128, 18.153], [0.835, 7.242, 19.181], [7.119, 0.62, 17.138], [0.374, 5.334, 17.145], [-0.054, 4.776, 14.764], [9.266, 7.443, 15.91], [4.628, 5.82, 16.053], [2.659, 7.866, 11.059], [9.196, 1.345, 13.516], [3.754, 2.282, 21.277], [8.031, 9.513, 17.067], [3.607, 8.574, 13.468], [0.638, 1.18, 13.563], [3.914, 9.555, 21.285], [1.908, 2.391, 12.892], [1.041, 3.587, 16.321], [5.817, 2.136, 17.806], [3.669, 7.629, 19.732], [6.224, 7.512, 19.034], [4.884, 2.35, 19.509], [4.357, 5.994, 12.239], [0.554, 2.096, 15.231], [5.999, 7.111, 16.166], [2.82, 6.958, 12.804], [3.586, 6.291, 14.669]]}, "run_times": ["melt and quench of 2 cells with the learned potential PET-MAD, 64 runs (172 atoms): 2,526 to 6,703 s each on 4 vCPUs (AMD EPYC, Intel Xeon).", "r²SCAN relaxation, 128 runs (172 atoms): 105 to 1,336 s each on 16 vCPUs (AMD EPYC, Intel Xeon).", "HSE06 single point, 4 runs (172 atoms): 536 to 884 s each on 16 vCPUs (AMD EPYC)."]}